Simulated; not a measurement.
{"formula": "CdBeTe2", "space_group": "Pna2_1", "property": "lattice thermal conductivity", "of": {"temperature_K": 300}, "method": {"name": "the phonons' Boltzmann equation with three-phonon, four-phonon and isotope scattering, and wave-like tunnelling between branches, on forces from r²SCAN+rVV10", "program": "The DFT code, phono3py 4.13 and FourPhonon 1.3, with our own scripts for the force constants", "known_error": "In our test of r²SCAN near 300 K on 44 crystals that are bonded in three dimensions, it lay typically 13% above single crystals' measured values and 50% above polycrystals', and one in ten was off by a factor of 2."}, "notes": ["Cd and Be are ordered here on sites with like surroundings, over which a real sample may mix them at random. The conductivity is the ordered model's. Scattering by disorder is left out, so the disordered alloy's may be several times lower, above all where it mixes unlike masses.", "The conductivity is a mean over directions, for the perfect lattice as it is at 0 K, whether or not that survives to this temperature.", "The force constants were fitted to the forces in 86 randomly displaced supercells, with Born charges found by perturbation theory with r²SCAN.", "The strongest bonds set the cubic forces' share, which says little of a loosely held atom.", "The carriers' medians are weighted by the heat that each mode carries, and that of the free path needn't be the product of the other two. These medians follow whichever modes still carry the heat, so more scattering can raise them.", "Branches are counted from the lowest at each wavevector.", "The phonons' mesh has 441 wavevectors, and a listed mode's share of the heat is that of all its equivalent wavevectors together. The modes nearest Γ also stand for the longer waves that the mesh misses, so their shares, and those of the lowest frequencies, depend on the mesh.", "Tunnelling between branches is in the conductivity, and is left out of the shares of the heat and of the medians.", "An element's sites are numbered in the order in which the structure lists them.", "Wavevectors q are in the reciprocal axes of the conventional cell.", "The values leave out spin–orbit coupling.", "The remaining notes are on the crystal's structure and ground state.", "The gap in r²SCAN+rVV10 is typically 20 to 30% too narrow, by our tests.", "With spin–orbit coupling a gap in r²SCAN+rVV10 is usually too narrow, so it needn't be nearer the real one than the gap without."], "structure": {"cell": {"a": 7.326, "b": 8.611, "c": 7.044}, "sites": [["Cd", "4a", 0.0871, 0.1232, 0], ["Be", "4a", 0.0735, 0.6261, 0.0023], ["Te", "4a", 0.0592, 0.6021, 0.6542], ["Te", "4a", 0.1062, 0.1479, 0.602]], "relaxed_in": "r²SCAN+rVV10", "starting_structure": "a calculated one from the Alexandria database"}, "values": {"conductivity_W_per_m_K": 5.8, "conductivity_by_axis_W_per_m_K": {"a": 5.3, "b": 6.1, "c": 6.0}, "isotopically_pure_conductivity_W_per_m_K": 5.9, "conductivity_in_100_nm_grains_W_per_m_K": 2.4, "conductivity_by_axis_within_one_100_nm_grain_W_per_m_K": {"a": 2.1, "b": 2.7, "c": 2.4}, "frequency_below_which_heat_is_carried_in_100_nm_grains_cm-1": {"50%": 41, "90%": 119}, "percent_of_heat_by_the_lowest_three_branches_in_100_nm_grains": 52, "lattice_thermal_diffusivity_mm2_per_s": 4.3, "isochoric_heat_capacity_MJ_per_m3_K": 1.36, "heat_carriers": {"median_free_path_nm": 240, "median_speed_km_per_s": 1.8, "median_lifetime_ps": 95, "percent_of_heat_capacity_that_carries_half_the_heat": 0.43}, "frequency_below_which_heat_is_carried_cm-1": {"50%": 27, "90%": 84}, "percent_of_heat_by_frequency_cm-1": {"0 to 20": 30, "20 to 40": 46, "40 to 60": 11, "60 to 80": 2, "80 to 100": 3, "100 to 120": 4, "over 120": 4}, "percent_of_heat_by_branch": {"1": 31, "2": 26, "3": 21, "4": 1, "5": 2, "6": 3, "7 to 48": 17}, "modes_that_carry_the_most_heat": [{"branch": 3, "at": "q = (0, 1/7, 1/9)", "equivalent_wavevectors": 4, "frequency_cm-1": 28, "speed_km_per_s": 3.6, "lifetime_ps": 100, "percent_of_heat": 3.0}, {"branch": 3, "at": "q = (0, 1/7, 0)", "equivalent_wavevectors": 2, "frequency_cm-1": 21, "speed_km_per_s": 3.8, "lifetime_ps": 150, "percent_of_heat": 2.8}, {"branch": 2, "at": "q = (0, 0, 1/9)", "equivalent_wavevectors": 2, "frequency_cm-1": 10, "speed_km_per_s": 1.8, "lifetime_ps": 690, "percent_of_heat": 2.8}, {"branch": 3, "at": "q = (1/7, 0, 0)", "equivalent_wavevectors": 2, "frequency_cm-1": 24, "speed_km_per_s": 3.5, "lifetime_ps": 130, "percent_of_heat": 2.7}, {"branch": 3, "at": "q = (1/7, 0, 1/9)", "equivalent_wavevectors": 4, "frequency_cm-1": 30, "speed_km_per_s": 3.4, "lifetime_ps": 95, "percent_of_heat": 2.7}, {"branch": 3, "at": "q = (0, 0, 1/9)", "equivalent_wavevectors": 2, "frequency_cm-1": 22, "speed_km_per_s": 4.1, "lifetime_ps": 130, "percent_of_heat": 2.6}, {"branch": 1, "at": "q = (1/7, 0, 0)", "equivalent_wavevectors": 2, "frequency_cm-1": 12, "speed_km_per_s": 1.9, "lifetime_ps": 470, "percent_of_heat": 2.6}, {"branch": 1, "at": "q = (0, 1/7, 0)", "equivalent_wavevectors": 2, "frequency_cm-1": 11, "speed_km_per_s": 1.9, "lifetime_ps": 530, "percent_of_heat": 2.5}], "heat_capacity_weighted_anharmonic_linewidth_percent_of_frequency": 0.8, "cubic_forces_at_classical_thermal_displacements_percent_of_harmonic": 21, "four_phonon_percent_of_heat_carrying_phonons_scattering": 12, "tunnelling_percent_of_conductivity": 1}, "ground_state": {"method": "r²SCAN+rVV10", "program": "dft", "energy_above_hull_meV_per_atom": 18, "magnetic_order": "none"}, "notes_on_the_results": {"notes": ["The conductivity would be 14% higher without four-phonon scattering, and 1% lower in the relaxation-time approximation.", "Our own correction for the longest sound waves, which phono3py's mesh samples poorly, gives 18% of the conductivity.", "The grains' walls are taken to scatter every phonon. The conductivity in grains includes 0.09 W/(m K) of tunnelling, which was calculated again with the walls' scattering added to the modes' widths. The values by axis within one grain include tunnelling.", "By the fitted force constants, the lowest optical mode at Γ is 40 cm⁻¹, moving the atoms mostly along b, with 54% of its kinetic energy on Te (34% on Te2 and 21% on Te1) and 45% on Cd; and the lowest mode of the waves that double the cell, at q = (1/2, 0, 0), is 33 cm⁻¹, moving the atoms mostly along b, with 56% of its kinetic energy on Te (30% on Te2 and 26% on Te1) and 43% on Cd. Under 40 cm⁻¹ the fit can be off by tens of cm⁻¹, and can hide a weak instability. A mode can be low because its atoms are heavy, so these shares needn't show which atom is held most loosely.", "A separate calculation of its harmonic spectrum, by frozen waves, found no imaginary mode at its own wavevectors."]}, "run_times": {"this_property": ["Drawing of randomly displaced supercells: 2 s on 4 vCPUs (AMD EPYC).", "r²SCAN+rVV10 single point, 90 runs: from 11 s (48 atoms, 4 k-points) to 56 s (80 atoms, 12 k-points) on 16 vCPUs, summing to 33 min.", "r²SCAN DFPT permittivity and Born charges with their ground state (16 atoms, 36 k-points, further k-points of its own for the field's response): 63 s on 16 vCPUs (AMD EPYC).", "phono3py and FourPhonon, phonon Boltzmann transport with three-phonon scattering and randomly sampled four-phonon processes, after a fit of force constants to given forces (16 atoms, 441 three-phonon q-points): 2.9 min on 16 vCPUs (AMD EPYC).", "Together these used 9.8 vCPU-hours."]}}